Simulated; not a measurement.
{"formula": "Ba3Gd2P4S16", "space_group": "Pbcn", "property": "magnetic order and moments", "units": {"net spin moment": "μB per formula unit", "spin moment of Gd": "μB"}, "notes": ["An atom's calculated moment is the spin within a sphere whose radius is about 0.4 of its shortest bond. That isn't what is measured: in an ionic crystal it leaves out part of the ion's spin, a tenth in one test. So no difference from a measured moment is worked out.", "A ground state's magnetic order is among collinear orders.", "A ground state's net spin moment is of the spins alone.", "A ground state's spin moment of Gd is of the spin within an atomic sphere.", "A hybrid's magnetic order is among a few collinear orders from r²SCAN's search.", "The starting structure is a measured one from the Crystallography Open Database, with 100 atoms in the primitive cell.", "Each ground state has the lowest of a few collinear magnetic orders, which needn't be the real crystal's.", "A method without structure_from relaxed the crystal itself. Its time sums all of its runs on this crystal, with any search of magnetic orders. A method with structure_from starts from that ground state, whose runs its time leaves out, and so does one with relaxed_again_from, which then relaxes the crystal by its own method. Runs on elements and free atoms, which many crystals share, are mostly left out too. Machines differ, so like runs' times can differ severalfold. K-points are counted before symmetry."], "calculated": {"the local density approximation": [{"method": "LDA", "program": "our DFT code", "qualified_as": {"magnetic order": "undecided", "net spin moment": "in its own antiferromagnetic order"}, "values": {"magnetic order": "antiferromagnetic", "net spin moment": 0.0, "spin moment of Gd": 6.87}, "vCPU_hours": 19, "longest_run": "Our DFT code, LDA single point with band energies (100 atoms, 16 k-points, bands at 19 k-points, spin-polarised): 11 min on 16 vCPUs (Intel Xeon)"}], "GGAs": [{"method": "BLYP", "program": "our DFT code", "qualified_as": {"magnetic order": "undecided", "net spin moment": "in its own antiferromagnetic order"}, "values": {"magnetic order": "antiferromagnetic", "net spin moment": 0.0, "spin moment of Gd": 6.89}, "vCPU_hours": 23, "longest_run": "Our DFT code, BLYP single point (100 atoms, 18 k-points, spin-polarised): 14 min on 16 vCPUs (Intel Xeon)"}, {"method": "PBE", "program": "VASP 6.6.1", "qualified_as": {"net spin moment": "in its own antiferromagnetic order"}, "values": {"magnetic order": "antiferromagnetic", "net spin moment": 0.0, "spin moment of Gd": 6.89}}, {"method": "PBE", "program": "our DFT code", "qualified_as": {"magnetic order": "undecided", "net spin moment": "in its own antiferromagnetic order"}, "values": {"magnetic order": "antiferromagnetic", "net spin moment": 0.0, "spin moment of Gd": 6.9}, "vCPU_hours": 17, "longest_run": "Our DFT code, PBE single point with band energies (100 atoms, 18 k-points, bands at 20 k-points, spin-polarised): 6.6 min on 16 vCPUs (AMD EPYC)"}, {"method": "PBEsol", "program": "our DFT code", "qualified_as": {"magnetic order": "undecided", "net spin moment": "in its own antiferromagnetic order"}, "values": {"magnetic order": "antiferromagnetic", "net spin moment": 0.0, "spin moment of Gd": 6.89}, "vCPU_hours": 19, "longest_run": "Our DFT code, PBEsol single point with band energies (100 atoms, 18 k-points, bands at 20 k-points, spin-polarised): 13 min on 16 vCPUs (Intel Xeon)"}, {"method": "PBEsol", "program": "VASP 6.6.1", "qualified_as": {"net spin moment": "in its own antiferromagnetic order"}, "values": {"magnetic order": "antiferromagnetic", "net spin moment": 0.0, "spin moment of Gd": 6.89}}, {"method": "revPBE", "program": "our DFT code", "qualified_as": {"magnetic order": "undecided", "net spin moment": "in its own antiferromagnetic order"}, "values": {"magnetic order": "antiferromagnetic", "net spin moment": 0.0, "spin moment of Gd": 6.9}, "vCPU_hours": 23, "longest_run": "Our DFT code, revPBE single point (100 atoms, 18 k-points, spin-polarised): 13 min on 16 vCPUs (Intel Xeon)"}, {"method": "RPBE", "program": "our DFT code", "qualified_as": {"magnetic order": "undecided", "net spin moment": "in its own antiferromagnetic order"}, "values": {"magnetic order": "antiferromagnetic", "net spin moment": 0.0, "spin moment of Gd": 6.9}, "vCPU_hours": 23, "longest_run": "Our DFT code, RPBE single point with band energies (100 atoms, 18 k-points, bands at 20 k-points, spin-polarised): 20 min on 16 vCPUs (Intel Xeon)"}], "GGAs with dispersion forces": [{"method": "BEEF-vdW", "program": "VASP 6.6.1", "qualified_as": {"magnetic order": "undecided", "net spin moment": "in its own antiferromagnetic order"}, "values": {"magnetic order": "antiferromagnetic", "net spin moment": 0.0, "spin moment of Gd": 6.9}}, {"method": "optB88-vdW", "program": "VASP 6.6.1", "qualified_as": {"net spin moment": "in its own antiferromagnetic order"}, "values": {"magnetic order": "antiferromagnetic", "net spin moment": 0.0, "spin moment of Gd": 6.89}}, {"method": "PBE+D3", "program": "our DFT code", "qualified_as": {"magnetic order": "undecided", "net spin moment": "in its own antiferromagnetic order"}, "values": {"magnetic order": "antiferromagnetic", "net spin moment": 0.0, "spin moment of Gd": 6.89}, "vCPU_hours": 18, "longest_run": "Our DFT code, PBE+D3 single point (100 atoms, 18 k-points, spin-polarised): 9.2 min on 16 vCPUs (Intel Xeon)"}, {"method": "rev-vdW-DF2", "program": "VASP 6.6.1", "qualified_as": {"net spin moment": "in its own antiferromagnetic order"}, "values": {"magnetic order": "antiferromagnetic", "net spin moment": 0.0, "spin moment of Gd": 6.89}}, {"method": "revPBE+D3", "program": "our DFT code", "qualified_as": {"magnetic order": "undecided", "net spin moment": "in its own antiferromagnetic order"}, "values": {"magnetic order": "antiferromagnetic", "net spin moment": 0.0, "spin moment of Gd": 6.89}, "vCPU_hours": 18, "longest_run": "Our DFT code, revPBE+D3 single point (100 atoms, 16 k-points, spin-polarised): 8.8 min on 16 vCPUs (Intel Xeon)"}, {"method": "rVV10", "program": "VASP 6.6.1", "qualified_as": {"net spin moment": "in its own antiferromagnetic order"}, "values": {"magnetic order": "antiferromagnetic", "net spin moment": 0.0, "spin moment of Gd": 6.89}}, {"method": "vdW-DF-cx", "program": "VASP 6.6.1", "qualified_as": {"net spin moment": "in its own antiferromagnetic order"}, "values": {"magnetic order": "antiferromagnetic", "net spin moment": 0.0, "spin moment of Gd": 6.89}}, {"method": "vdW-DF2", "program": "VASP 6.6.1", "qualified_as": {"magnetic order": "undecided", "net spin moment": "in its own antiferromagnetic order"}, "values": {"magnetic order": "antiferromagnetic", "net spin moment": 0.0, "spin moment of Gd": 6.88}}, {"method": "vdW-DF3-opt2", "program": "VASP 6.6.1", "qualified_as": {"net spin moment": "in its own antiferromagnetic order"}, "values": {"magnetic order": "antiferromagnetic", "net spin moment": 0.0, "spin moment of Gd": 6.89}}], "meta-GGAs": [{"method": "r²SCAN", "program": "our DFT code", "qualified_as": {"magnetic order": "undecided", "net spin moment": "in its own antiferromagnetic order"}, "values": {"magnetic order": "antiferromagnetic", "net spin moment": 0.0, "spin moment of Gd": 6.98}, "vCPU_hours": 26, "longest_run": "Our DFT code, r²SCAN single point with band energies (100 atoms, 18 k-points, bands at 21 k-points, spin-polarised): 19 min on 16 vCPUs (Intel Xeon)"}, {"method": "r²SCAN", "program": "VASP 6.6.1", "qualified_as": {"magnetic order": "undecided", "net spin moment": "in its own antiferromagnetic order"}, "values": {"magnetic order": "antiferromagnetic", "net spin moment": 0.0, "spin moment of Gd": 6.97}}, {"method": "r²SCAN+D3", "program": "our DFT code", "qualified_as": {"magnetic order": "undecided", "net spin moment": "in its own antiferromagnetic order"}, "values": {"magnetic order": "antiferromagnetic", "net spin moment": 0.0, "spin moment of Gd": 6.97}, "vCPU_hours": 25, "longest_run": "Our DFT code, r²SCAN+D3 single point with band energies (100 atoms, 18 k-points, bands at 28 k-points, spin-polarised): 16 min on 16 vCPUs (Intel Xeon)"}, {"method": "r²SCAN+D4", "program": "our DFT code", "qualified_as": {"magnetic order": "undecided", "net spin moment": "in its own antiferromagnetic order"}, "values": {"magnetic order": "antiferromagnetic", "net spin moment": 0.0, "spin moment of Gd": 6.97}, "vCPU_hours": 25, "longest_run": "Our DFT code, r²SCAN+D4 single point with band energies (100 atoms, 18 k-points, bands at 21 k-points, spin-polarised): 14 min on 16 vCPUs (Intel Xeon)"}, {"method": "r²SCAN+rVV10", "program": "our DFT code", "qualified_as": {"magnetic order": "undecided", "net spin moment": "in its own antiferromagnetic order"}, "values": {"magnetic order": "antiferromagnetic", "net spin moment": 0.0, "spin moment of Gd": 6.97}, "vCPU_hours": 24, "longest_run": "Our DFT code, r²SCAN+rVV10 single point with band energies (100 atoms, 18 k-points, bands at 20 k-points, spin-polarised): 8.7 min on 16 vCPUs (Intel Xeon)"}], "hybrid functionals": [{"method": "B3LYP", "program": "our DFT code", "qualified_as": {"magnetic order": "undecided", "net spin moment": "in its own antiferromagnetic order"}, "values": {"magnetic order": "antiferromagnetic", "net spin moment": 0.0, "spin moment of Gd": 6.99}, "vCPU_hours": 90, "longest_run": "Our DFT code, B3LYP single point (100 atoms, 2 k-points, spin-polarised): 40 min on 32 vCPUs (Intel Xeon)"}, {"method": "HSE06", "program": "our DFT code", "qualified_as": {"magnetic order": "undecided", "net spin moment": "in its own antiferromagnetic order"}, "values": {"magnetic order": "antiferromagnetic", "net spin moment": 0.0, "spin moment of Gd": 7.0}, "vCPU_hours": 77, "longest_run": "Our DFT code, HSE06 single point (100 atoms, 2 k-points, spin-polarised): 51 min on 32 vCPUs (Intel Xeon)"}, {"method": "HSE06+D3", "program": "our DFT code", "qualified_as": {"magnetic order": "undecided", "net spin moment": "in its own antiferromagnetic order"}, "values": {"magnetic order": "antiferromagnetic", "net spin moment": 0.0, "spin moment of Gd": 6.99}, "vCPU_hours": 74, "longest_run": "Our DFT code, HSE06+D3 single point (100 atoms, 2 k-points, spin-polarised): 34 min on 32 vCPUs (Intel Xeon)"}, {"method": "HSEsol", "program": "our DFT code", "qualified_as": {"magnetic order": "undecided", "net spin moment": "in its own antiferromagnetic order"}, "values": {"magnetic order": "antiferromagnetic", "net spin moment": 0.0, "spin moment of Gd": 6.99}, "vCPU_hours": 739, "longest_run": "Our DFT code, HSEsol relaxation (100 atoms, 2 k-points, spin-polarised, 7 steps): 8.2 h on 32 vCPUs (Intel Xeon)"}, {"method": "PBE0", "program": "our DFT code", "qualified_as": {"magnetic order": "undecided", "net spin moment": "in its own antiferromagnetic order"}, "values": {"magnetic order": "antiferromagnetic", "net spin moment": 0.0, "spin moment of Gd": 7.0}, "vCPU_hours": 83, "longest_run": "Our DFT code, PBE0 single point (100 atoms, 2 k-points, spin-polarised): 62 min on 32 vCPUs (Intel Xeon)"}, {"method": "r²SCAN0", "program": "our DFT code", "qualified_as": {"magnetic order": "undecided", "net spin moment": "in its own antiferromagnetic order"}, "values": {"magnetic order": "antiferromagnetic", "net spin moment": 0.0, "spin moment of Gd": 7.02}, "vCPU_hours": 86, "longest_run": "Our DFT code, r²SCAN0 single point (100 atoms, 2 k-points, spin-polarised): 47 min on 32 vCPUs (Intel Xeon)"}, {"method": "r²SCANh", "program": "our DFT code", "qualified_as": {"magnetic order": "undecided", "net spin moment": "in its own antiferromagnetic order"}, "values": {"magnetic order": "antiferromagnetic", "net spin moment": 0.0, "spin moment of Gd": 7.0}, "vCPU_hours": 63, "longest_run": "Our DFT code, r²SCANh single point (100 atoms, 2 k-points, spin-polarised): 27 min on 32 vCPUs (Intel Xeon)"}]}, "without_a_value": [{"methods": ["AM05 in VASP", "optB86b-vdW in VASP", "r²SCAN in ABINIT"], "why": "It gave no result. It was stopped before it finished."}, {"methods": ["LAK in VASP"], "why": "It gave no result. VASP ran short of memory."}, {"methods": ["SCAN in VASP"], "why": "Our set-up doesn't run it."}, {"methods": ["revTPSS in VASP"], "why": "Our set-up doesn't run it."}, {"methods": ["MS2 in VASP"], "why": "Our set-up doesn't run it."}, {"methods": ["r²SCAN-L in VASP"], "why": "Our set-up doesn't run it."}, {"methods": ["OFR2 in VASP"], "why": "Our set-up doesn't run it."}, {"methods": ["linear response for U and V", "linear response for U and V in r²SCAN"], "why": "Our set-up doesn't run it: Linear response is set up here to give a U to the d shells of Sc to Cu, Y to Ag and Hf to Au, and this crystal has none of those."}]}